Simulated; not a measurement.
{"formula": "Sn6SbTe3S2", "space_group": "C2/m", "property": "relaxed structure and formation energy", "method": {"name": "r²SCAN+rVV10", "program": "our DFT code"}, "notes": ["A learned potential took the relaxation's first steps, and DFT finished it. No distortion of lower symmetry was looked for, except any that an order of spins or orbitals brings, so the crystal may be unstable against one.", "The values with spin–orbit coupling rest on a further run, with no atom moved. All the others leave it out. In our tests on six compounds, our DFT code and VASP differed by 0.01 eV per atom on average in the coupling's effect on the formation energy.", "The hull is built from a list of measured and predicted phases of these elements, in the same method. Most of those were relaxed by a learned potential and then loosely by DFT, which in a few left the potential's cell as it was.", "The states at the Fermi level are averaged over about 0.1 eV.", "A label such as Sn1 counts that element's sites, in the structure's order.", "Our list of phases has no other structure of this formula, so none was compared."], "values": {"formation_energy_eV_per_atom": -0.246, "energy_above_hull_meV_per_atom": 72, "cohesive_energy_eV_per_atom": 3.35, "band_gap_eV": 0.0, "states_at_fermi_level_per_eV_per_atom": 0.33, "unenhanced_sommerfeld_coefficient_mJ_per_K2_per_mol_of_atoms": 0.77, "density_g_per_cm3": 6.25, "volume_Å3_per_atom": 28.38, "magnetic_order": "none", "formation_energy_with_spin_orbit_eV_per_atom": -0.236, "band_gap_with_spin_orbit_eV": 0.0, "states_at_fermi_level_with_spin_orbit_per_eV_per_atom": 0.33, "dimensions_of_bonding": 3, "is_polar": false, "nearest_neighbours_Å": {"Sn–S": 2.87, "Sn–Sb": 3.02, "Sn–Te": 3.08}, "neighbours": {"Sn1": "1 Sb at 3.02 Å, 2 S at 3.04 Å and 3 Te at 3.08 Å", "Sn2": "2 S at 2.87 and 2.93 Å, 1 Sb at 3.02 Å and 3 Te (1 at 3.16 and 2 at 3.17 Å)", "Sb": "6 Sn at 3.02 Å [octahedron, angles 85 to 95°]", "Te1": "6 Sn (2 at 3.08 and 4 at 3.17 Å)", "Te2": "6 Sn (2 at 3.08, 2 at 3.16 and 2 at 3.17 Å)", "S": "6 Sn (2 at 2.87, 2 at 2.93 and 2 at 3.04 Å)"}, "shortest_distances_of_other_pairs_Å": {"Sn–Sn": 3.98}, "lowest_mixture_of_other_formulas": [{"formula": "SnTe", "space_group": "Fm-3m", "share_of_atoms": 0.5, "formation_energy_eV_per_atom": -0.283, "structure_is_from": "the Materials Project"}, {"formula": "SnS", "space_group": "Pnma", "share_of_atoms": 0.333, "formation_energy_eV_per_atom": -0.522, "structure_is_from": "the Materials Project"}, {"formula": "SnSb", "space_group": "C2/m", "share_of_atoms": 0.167, "formation_energy_eV_per_atom": -0.014, "structure_is_by_analogy": true}], "energy_above_that_mixture_meV_per_atom": 72}, "structure": {"cell": {"a": 7.438, "b": 12.997, "c": 7.477, "beta": 109.55}, "sites": [["Sn", "4i", 0.262, 0, 0.7664], ["Sn", "8j", 0.2471, 0.1712, 0.2274], ["Sb", "2a", 0, 0, 0], ["Te", "2d", 0, 0.5, 0.5], ["Te", "4h", 0, 0.1597, 0.5], ["S", "4g", 0, 0.3257, 0]], "relaxed_in": "r²SCAN+rVV10", "before_relaxation": {"source": "a calculated one from the Alexandria database", "space_group": "C2/m", "cell": {"a": 7.535, "b": 13.179, "c": 7.541, "beta": 109.59}, "sites": [["Sn", "4i", 0.2637, 0, 0.7671], ["Sn", "8j", 0.2471, 0.1719, 0.2269], ["Sb", "2a", 0, 0, 0], ["Te", "2d", 0, 0.5, 0.5], ["Te", "4h", 0, 0.1592, 0.5], ["S", "4g", 0, 0.3269, 0]]}}, "notes_on_the_results": {"notes": ["Through its 3 Te and 2 S, each Sn shares edges with 8 Sn, and corners with 9 Sn (Sn–S/Te–Sn 88 to 180°). That count leaves out Sb.", "The formation energy is relative to grey Sn, rhombohedral Sb, trigonal Te and orthorhombic S₈.", "No moments survive from a start with parallel spins."], "on_the_method": {"known_error": "On compounds with a large volume per atom in our tests, it missed measured formation enthalpies by 0.06 eV per atom and volumes by 1.7% on average. Its competing phases and elements may have used any of our builds. Put on one zero, their energies agreed within 0.13 meV per atom in nine of ten, but about one magnetic run in fifty ended in another state."}}, "run_times": {"relaxation_and_ground_state": ["The learned potential PET-MAD, first guess at the structure, which DFT may not use (12 atoms): 10 s on 4 vCPUs (AMD EPYC).", "Our DFT code, r²SCAN+rVV10 single point (12 atoms, 3×3×3 k-mesh, spin-polarised): 18 s on 4 vCPUs (AMD EPYC).", "Our DFT code, r²SCAN+rVV10 single point, 3 runs (12 atoms): from 7 s (96 k-points, light settings) to 24 s (96 k-points, spin-polarised, light settings) on 16 vCPUs, summing to 48 s.", "Our DFT code, r²SCAN+rVV10 relaxation, 2 runs (12 atoms): 15 s (5×5×5 k-mesh, 7 steps) and 26 s (288 k-points, 5 steps) on 16 vCPUs (AMD EPYC).", "Our DFT code, r²SCAN+rVV10 single point with band energies (12 atoms, 135 k-points, bands at 211 k-points): 19 s on 16 vCPUs (AMD EPYC).", "Our DFT code, r²SCAN+rVV10 single point with density of states (12 atoms, 4×4×4 k-mesh, 8×8×8 k-mesh for the density of states): 20 s on 16 vCPUs (Intel Xeon).", "Our DFT code, r²SCAN+rVV10+SOC single point with density of states (12 atoms, 4×4×4 k-mesh, 8×8×8 k-mesh for the density of states): 47 s on 16 vCPUs (AMD EPYC).", "Together these used 49 vCPU-minutes."]}}